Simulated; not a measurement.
{"film": "amorphous In–Ga–Zn oxide (In:Ga:Zn = 2:1:2)", "defect": "one added H", "method": "Plane-wave PAW DFT in VASP 6.6.1, with the potentials In_d, Ga_d_GW, Zn, O and H, at 450 eV, in a periodic amorphous cell of about 72 metal atoms, made self-consistent at the one k-point (¼, ¼, ¼). Each run begins with a rough one in PBEsol, which in a charged cell gives a BRMIX warning, as it starts from neutral atoms. Every run is a single point at a structure that r²SCAN relaxed in our DFT code, in a cell that a learned potential had quenched. A defect's structure is a minimum from a search about one site. It needn't be the lowest there, nor its charge the stable one. The cell has one defect for about 100 O, and a uniform background cancels any charge. Its O are matched to the perfect film's by the least movement, which also names any vacant site, and a distance from the defect is from the nearest of that site and its H. r²SCAN and LAK are meta-GGAs, and HSE06 is a screened hybrid. A quadrupole coupling, as NMR sees it, is C_Q = eQV_zz/h, where V_zz is the largest principal value in size of the electric field gradient at the nucleus, with the atoms at rest and no spin. η is that tensor's asymmetry, from 0 to 1, and near 1 the sign of C_Q means little. Q is 2.85783 for ²H, −25.58 for ¹⁷O, 772 for ¹¹⁵In, 107 for ⁷¹Ga and 122 for ⁶⁷Zn, in mb (Pyykkö, Mol. Phys. 116, 1328, 2018), the last good to 8%. The cores are frozen, so their polarisation is left out. The atoms described are any H, any hydroxyl's O, the nearest metal to any H on metal and, where electrons are trapped, the nearby metal or pair of metals whose spheres gain most s electrons in r²SCAN. Beside an H, those must also match the metals that hold the electrons in our DFT code. If that leaves no O or no metal, the most changed one is added, which is that within 4 Å whose 1s level the defect moves most, up or down. In, Ga and Zn count as bonded to O within 2.65, 2.35 and 2.5 Å, and to H within 2.45, 2.2 and 2.25, and H to O within 1.3. Sites with no such form, which can be most of them, give no value. Two sites that lead to one form count once, and a quantity is over those that have it in all its methods.", "film's_making": "The film is modelled by 7 cubic, periodic and stoichiometric cells of 161 atoms, with no surface and no hydrogen of their own. A learned potential cooled each from a melt, at 10 K/ps from 1,900 to 700 K, at no pressure. 1 more of this film's cells was dropped for beginning to crystallise. r²SCAN relaxed the cells to zero pressure, though a cube keeps a shear stress of about 1 GPa, and aged them: it put a vacancy (neutral, and +2) or a proton at each O, or a hydride beside each metal atom, relaxed, undid that and relaxed again, and kept any form that was over 0.04 eV lower with no O–O or metal–metal bond. A wider search can still find lower ones. A sputtered or ALD film isn't made so, and its structure may differ.", "known_errors": "Against PySCF's r²SCAN with all electrons in 11 small molecules, the gradients at In, Ga and Zn were on average 10 to 12% too small with the usual potentials, and 2 to 4% with semicore ones, which free the next s and p shells. With either they were about 4% too small at O, and 3% too large at H. In four cells of amorphous InGaZnO₄, semicore potentials raised In's by 10%, Ga's by 9% and Zn's by 4%. No value here is corrected for that. In five defects' cells with the usual potentials, a cutoff of 600 eV or four k-points moved an element's in r²SCAN by under 1% on average. No larger cell was tried, and no second code has repeated a film.", "lab_check": "Against seven measured couplings of Zn, Ga and O in crystalline oxides and hydroxides, r²SCAN's median miss was 20%, which misses our bar of 15%, LAK's 20% and HSE06's 18%. r²SCAN's were 20 to 26% too small at three Ga, 43% at the one Zn, and up to 17% too large at three O. With semicore potentials, which we tried afterwards, its median miss was 18%. We found none at In or H, or in a film.", "summary_of": "Quadrupole couplings", "density_g/cm³": 6.03, "cells": 7, "the size of ²H's C_Q at a hydroxyl's H at charge +1, in MHz": {"values": 28, "how_many_of_those_are_of_a_form_that": {"leaves a lasting rearrangement of the film": 8, "lies over another that a wider search found at its site": 5, "relaxes to another structure in HSE06": 1}, "mean": {"r²SCAN": 0.228, "LAK": 0.226, "HSE06": 0.228}, "standard_deviation": {"r²SCAN": 0.045, "LAK": 0.047, "HSE06": 0.046}, "least": {"r²SCAN": 0.131, "LAK": 0.127, "HSE06": 0.131}, "most": {"r²SCAN": 0.299, "LAK": 0.299, "HSE06": 0.3}, "mean_by_the_atom's_neighbours,_or_for_a_hydroxyl's_H_by_its_O's": {"In2 (4 values)": {"r²SCAN": 0.239, "LAK": 0.238, "HSE06": 0.24}, "In2Ga (3 values)": {"r²SCAN": 0.17, "LAK": 0.166, "HSE06": 0.169}, "In2Zn (6 values)": {"r²SCAN": 0.212, "LAK": 0.21, "HSE06": 0.213}, "InZn (4 values)": {"r²SCAN": 0.23, "LAK": 0.228, "HSE06": 0.231}, "InZn2 (4 values)": {"r²SCAN": 0.266, "LAK": 0.266, "HSE06": 0.267}}}, "the size of ²H's C_Q at a hydroxyl's H at charge −1 (with two electrons trapped on metals), in MHz": {"values": 30, "how_many_of_those_are_of_a_form_that": {"is shallow in r²SCAN, and may ionise in a larger cell": 19, "leaves a lasting rearrangement of the film": 19, "is of a sort that in HSE06 is almost never as stable as charge +1, except in Ga-rich films with no In": 30, "lies over another that a wider search found at its site": 6, "relaxes to another structure in HSE06": 2}, "mean": {"r²SCAN": 0.234, "LAK": 0.232, "HSE06": 0.235}, "standard_deviation": {"r²SCAN": 0.048, "LAK": 0.05, "HSE06": 0.049}, "least": {"r²SCAN": 0.141, "LAK": 0.137, "HSE06": 0.141}, "most": {"r²SCAN": 0.31, "LAK": 0.311, "HSE06": 0.312}, "mean_by_the_atom's_neighbours,_or_for_a_hydroxyl's_H_by_its_O's": {"In2 (3 values)": {"r²SCAN": 0.262, "LAK": 0.261, "HSE06": 0.263}, "In2Ga (3 values)": {"r²SCAN": 0.198, "LAK": 0.196, "HSE06": 0.199}, "In2Zn (7 values)": {"r²SCAN": 0.225, "LAK": 0.224, "HSE06": 0.226}, "InZn (3 values)": {"r²SCAN": 0.236, "LAK": 0.234, "HSE06": 0.238}, "InZn2 (6 values)": {"r²SCAN": 0.259, "LAK": 0.258, "HSE06": 0.26}}}, "the size of ²H's C_Q at an H on metal at charge −1, in MHz": {"values": 28, "how_many_of_those_are_of_a_form_that": {"is of a sort that usually isn't the lowest at this charge": 28, "leaves a lasting rearrangement of the film": 8, "relaxes to another structure in HSE06": 1}, "mean": {"r²SCAN": 0.057, "LAK": 0.059, "HSE06": 0.058}, "standard_deviation": {"r²SCAN": 0.015, "LAK": 0.015, "HSE06": 0.015}, "least": {"r²SCAN": 0.036, "LAK": 0.037, "HSE06": 0.037}, "most": {"r²SCAN": 0.085, "LAK": 0.087, "HSE06": 0.087}, "mean_by_the_atom's_neighbours,_or_for_a_hydroxyl's_H_by_its_O's": {"Ga2 (3 values)": {"r²SCAN": 0.068, "LAK": 0.071, "HSE06": 0.07}, "In2 (5 values)": {"r²SCAN": 0.046, "LAK": 0.048, "HSE06": 0.047}, "InZn (8 values)": {"r²SCAN": 0.053, "LAK": 0.054, "HSE06": 0.055}, "Zn2 (5 values)": {"r²SCAN": 0.057, "LAK": 0.059, "HSE06": 0.059}}}, "the size of ¹¹⁵In's C_Q at a metal with a share of the trapped electrons at charge −1 (with two electrons trapped on metals), in MHz": {"values": 34, "how_many_of_those_are_of_a_form_that": {"is shallow in r²SCAN, and may ionise in a larger cell": 22, "leaves a lasting rearrangement of the film": 20, "is of a sort that in HSE06 is almost never as stable as charge +1, except in Ga-rich films with no In": 34, "lies over another that a wider search found at its site": 8, "relaxes to another structure in HSE06": 3}, "mean": {"r²SCAN": 269, "LAK": 280, "HSE06": 289}, "standard_deviation": {"r²SCAN": 80, "LAK": 81, "HSE06": 85}, "least": {"r²SCAN": 101, "LAK": 109, "HSE06": 111}, "most": {"r²SCAN": 425, "LAK": 432, "HSE06": 452}, "mean_by_the_atom's_neighbours,_or_for_a_hydroxyl's_H_by_its_O's": {"3 O (8 values)": {"r²SCAN": 335, "LAK": 347, "HSE06": 360}, "4 O (16 values)": {"r²SCAN": 245, "LAK": 256, "HSE06": 265}, "5 O (9 values)": {"r²SCAN": 244, "LAK": 256, "HSE06": 262}}}, "the size of ¹¹⁵In's C_Q at the most changed metal within 4 Å at charge +1, in MHz": {"values": 12, "how_many_of_those_are_of_a_form_that": {"leaves a lasting rearrangement of the film": 4, "lies over another that a wider search found at its site": 3}, "mean": {"r²SCAN": 227, "LAK": 224, "HSE06": 240}, "standard_deviation": {"r²SCAN": 78, "LAK": 78, "HSE06": 83}, "least": {"r²SCAN": 136, "LAK": 133, "HSE06": 142}, "most": {"r²SCAN": 378, "LAK": 375, "HSE06": 402}, "mean_by_the_atom's_neighbours,_or_for_a_hydroxyl's_H_by_its_O's": {"5 O (6 values)": {"r²SCAN": 263, "LAK": 260, "HSE06": 280}, "6 O (5 values)": {"r²SCAN": 184, "LAK": 181, "HSE06": 193}}}, "the size of ¹¹⁵In's C_Q at the nearest metal to an H on metal at charge −1, in MHz": {"values": 7, "how_many_of_those_are_of_a_form_that": {"is of a sort that usually isn't the lowest at this charge": 7, "relaxes to another structure in HSE06": 1, "leaves a lasting rearrangement of the film": 2}, "mean": {"r²SCAN": 212, "LAK": 212, "HSE06": 223}, "standard_deviation": {"r²SCAN": 73, "LAK": 73, "HSE06": 77}, "least": {"r²SCAN": 119, "LAK": 118, "HSE06": 124}, "most": {"r²SCAN": 335, "LAK": 334, "HSE06": 350}, "mean_by_the_atom's_neighbours,_or_for_a_hydroxyl's_H_by_its_O's": {"4 O and 1 H (3 values)": {"r²SCAN": 224, "LAK": 224, "HSE06": 236}, "5 O and 1 H (3 values)": {"r²SCAN": 220, "LAK": 219, "HSE06": 230}}}, "the size of ¹⁷O's C_Q at a hydroxyl's O at charge +1, in MHz": {"values": 28, "how_many_of_those_are_of_a_form_that": {"leaves a lasting rearrangement of the film": 8, "lies over another that a wider search found at its site": 5, "relaxes to another structure in HSE06": 1}, "mean": {"r²SCAN": 5.15, "LAK": 5.36, "HSE06": 5.2}, "standard_deviation": {"r²SCAN": 1.04, "LAK": 1.03, "HSE06": 1.05}, "least": {"r²SCAN": 2.99, "LAK": 3.11, "HSE06": 3.02}, "most": {"r²SCAN": 6.85, "LAK": 7.16, "HSE06": 7.07}, "mean_by_the_atom's_neighbours,_or_for_a_hydroxyl's_H_by_its_O's": {"In2 (4 values)": {"r²SCAN": 5.95, "LAK": 6.02, "HSE06": 6.06}, "In2Ga (3 values)": {"r²SCAN": 3.84, "LAK": 4.06, "HSE06": 3.85}, "In2Zn (6 values)": {"r²SCAN": 4.51, "LAK": 4.8, "HSE06": 4.53}, "InZn (4 values)": {"r²SCAN": 5.54, "LAK": 5.64, "HSE06": 5.64}, "InZn2 (4 values)": {"r²SCAN": 5.7, "LAK": 5.99, "HSE06": 5.75}}}, "the size of ¹⁷O's C_Q at a hydroxyl's O at charge −1 (with two electrons trapped on metals), in MHz": {"values": 30, "how_many_of_those_are_of_a_form_that": {"is shallow in r²SCAN, and may ionise in a larger cell": 19, "leaves a lasting rearrangement of the film": 19, "is of a sort that in HSE06 is almost never as stable as charge +1, except in Ga-rich films with no In": 30, "lies over another that a wider search found at its site": 6, "relaxes to another structure in HSE06": 2}, "mean": {"r²SCAN": 5.35, "LAK": 5.58, "HSE06": 5.39}, "standard_deviation": {"r²SCAN": 1.09, "LAK": 1.13, "HSE06": 1.07}, "least": {"r²SCAN": 3.19, "LAK": 3.34, "HSE06": 3.22}, "most": {"r²SCAN": 7.16, "LAK": 7.47, "HSE06": 7.17}, "mean_by_the_atom's_neighbours,_or_for_a_hydroxyl's_H_by_its_O's": {"In2 (3 values)": {"r²SCAN": 6.24, "LAK": 6.35, "HSE06": 6.29}, "In2Ga (3 values)": {"r²SCAN": 4.37, "LAK": 4.67, "HSE06": 4.34}, "In2Zn (7 values)": {"r²SCAN": 4.97, "LAK": 5.23, "HSE06": 5.02}, "InZn (3 values)": {"r²SCAN": 5.5, "LAK": 5.72, "HSE06": 5.6}, "InZn2 (6 values)": {"r²SCAN": 5.85, "LAK": 6.15, "HSE06": 5.85}}}, "the size of ¹⁷O's C_Q at the most changed O within 4 Å at charge −1, in MHz": {"values": 28, "how_many_of_those_are_of_a_form_that": {"is of a sort that usually isn't the lowest at this charge": 28, "leaves a lasting rearrangement of the film": 8, "relaxes to another structure in HSE06": 1}, "mean": {"r²SCAN": 3.88, "LAK": 3.65, "HSE06": 4.03}, "standard_deviation": {"r²SCAN": 1.07, "LAK": 0.99, "HSE06": 1.12}, "least": {"r²SCAN": 1.98, "LAK": 1.88, "HSE06": 2.0}, "most": {"r²SCAN": 5.91, "LAK": 5.48, "HSE06": 6.09}, "mean_by_the_atom's_neighbours,_or_for_a_hydroxyl's_H_by_its_O's": {"In2Zn2 (3 values)": {"r²SCAN": 3.27, "LAK": 3.07, "HSE06": 3.41}, "In3 (4 values)": {"r²SCAN": 4.4, "LAK": 4.05, "HSE06": 4.66}, "InGaZn (5 values)": {"r²SCAN": 4.28, "LAK": 4.0, "HSE06": 4.49}, "InZn3 (4 values)": {"r²SCAN": 3.08, "LAK": 2.93, "HSE06": 3.18}}}, "the size of ⁶⁷Zn's C_Q at a metal with a share of the trapped electrons at charge −1 (with two electrons trapped on metals), in MHz": {"values": 13, "how_many_of_those_are_of_a_form_that": {"is shallow in r²SCAN, and may ionise in a larger cell": 8, "is of a sort that in HSE06 is almost never as stable as charge +1, except in Ga-rich films with no In": 13, "leaves a lasting rearrangement of the film": 9, "lies over another that a wider search found at its site": 2}, "mean": {"r²SCAN": 20.9, "LAK": 21.5, "HSE06": 21.7}, "standard_deviation": {"r²SCAN": 6.1, "LAK": 6.1, "HSE06": 6.1}, "least": {"r²SCAN": 11.4, "LAK": 12.3, "HSE06": 12.2}, "most": {"r²SCAN": 31.6, "LAK": 32.4, "HSE06": 32.8}}, "the size of ⁶⁷Zn's C_Q at the most changed metal within 4 Å at charge +1, in MHz": {"values": 14, "how_many_of_those_are_of_a_form_that": {"lies over another that a wider search found at its site": 2, "relaxes to another structure in HSE06": 1, "leaves a lasting rearrangement of the film": 3}, "mean": {"r²SCAN": 21.8, "LAK": 22.2, "HSE06": 22.4}, "standard_deviation": {"r²SCAN": 5.7, "LAK": 5.8, "HSE06": 5.8}, "least": {"r²SCAN": 11.7, "LAK": 12.0, "HSE06": 12.1}, "most": {"r²SCAN": 30.9, "LAK": 31.5, "HSE06": 31.0}}, "the size of ⁶⁷Zn's C_Q at the nearest metal to an H on metal at charge −1, in MHz": {"values": 16, "how_many_of_those_are_of_a_form_that": {"is of a sort that usually isn't the lowest at this charge": 16, "leaves a lasting rearrangement of the film": 4}, "mean": {"r²SCAN": 19.3, "LAK": 19.7, "HSE06": 20.2}, "standard_deviation": {"r²SCAN": 8.2, "LAK": 8.2, "HSE06": 8.7}, "least": {"r²SCAN": 5.1, "LAK": 5.3, "HSE06": 5.5}, "most": {"r²SCAN": 37.5, "LAK": 38.1, "HSE06": 39.5}, "mean_by_the_atom's_neighbours,_or_for_a_hydroxyl's_H_by_its_O's": {"3 O and 1 H (12 values)": {"r²SCAN": 17.9, "LAK": 18.3, "HSE06": 18.7}, "4 O and 1 H (4 values)": {"r²SCAN": 23.5, "LAK": 24.0, "HSE06": 24.5}}}, "the size of ⁷¹Ga's C_Q at a metal with a share of the trapped electrons at charge −1 (with two electrons trapped on metals), in MHz": {"values": 4, "how_many_of_those_are_of_a_form_that": {"is shallow in r²SCAN, and may ionise in a larger cell": 1, "leaves a lasting rearrangement of the film": 3, "is of a sort that in HSE06 is almost never as stable as charge +1, except in Ga-rich films with no In": 4}, "mean": {"r²SCAN": 15.2, "LAK": 16.0, "HSE06": 16.1}, "standard_deviation": {"r²SCAN": 6.3, "LAK": 6.6, "HSE06": 6.6}, "least": {"r²SCAN": 8.7, "LAK": 8.6, "HSE06": 9.2}}, "the size of ⁷¹Ga's C_Q at the nearest metal to an H on metal at charge −1, in MHz": {"values": 5, "how_many_of_those_are_of_a_form_that": {"is of a sort that usually isn't the lowest at this charge": 5, "leaves a lasting rearrangement of the film": 2}, "mean": {"r²SCAN": 16.1, "LAK": 16.1, "HSE06": 16.6}, "standard_deviation": {"r²SCAN": 5.8, "LAK": 6.1, "HSE06": 6.0}, "least": {"r²SCAN": 10.0, "LAK": 9.7, "HSE06": 10.3}, "most": {"r²SCAN": 22.7, "LAK": 23.0, "HSE06": 23.5}}}